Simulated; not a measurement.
{"formula": "CaCu9Zn2", "space_group": "I4_1/amd", "property": "Bader charges", "method": {"name": "r²SCAN, with Bader's analysis of the density", "program": "our DFT code", "known_error": "In our tests on over 100 crystals, our DFT code's and VASP's mean charges of an element differed by 0.01 e in the median, and by about 0.3 e at most, in perchlorates, where our DFT code's match a calculation with all the electrons."}, "notes": ["Sites are numbered by element in the order of the structure's list, and are given only where an element's atoms differ by 0.05 e or more.", "A Bader charge is not an oxidation state: in a salt it's usually smaller, and in an alloy it also counts how the atoms share the space.", "Our own script averages the atoms' charges, and gives any maximum of the density on a bond between two like atoms of a non-metal or metalloid to those atoms.", "Electrons between the atoms, as in an electride, count as an atom's unless the density has a maximum there."], "structure": {"origin_choice": 2, "cell": {"a": 10.005, "c": 6.522}, "sites": [["Ca", "4a", 0, 0.75, 0.125], ["Cu", "4b", 0, 0.25, 0.375], ["Cu", "32i", 0.1231, 0.0421, 0.1816], ["Zn", "8d", 0, 0, 0.5]], "relaxed_in": "r²SCAN", "starting_structure": "a calculated one from the Alexandria database"}, "values": {"mean_charges_e": {"Ca": 1.44, "Cu": -0.18, "Zn": 0.09}, "charges_of_unlike_sites_e": {"Cu1": -0.11, "Cu2": -0.19}, "mean_basin_volumes_Å3": {"Ca": 13.3, "Cu": 13.9, "Zn": 12.7}}, "ground_state": {"method": "r²SCAN", "program": "our DFT code", "energy_above_hull_meV_per_atom": 25, "magnetic_order": "none"}, "run_times": {"this_property": ["Our DFT code, r²SCAN single point with Bader charges (24 atoms, 320 k-points): 22 s on 16 vCPUs (AMD EPYC)."]}}